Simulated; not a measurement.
{"material": "amorphous SiO₂/largely crystalline HfO₂ with an oxide layer of 75% Gd and 25% Li", "family": "dipole layers between amorphous silica and largely crystalline hafnia", "design": {"dopant": "Gd", "codopant": "Li", "share": 25}, "added_cations_1e14_per_cm2": {"Gd": 5.44, "Li": 1.81}, "method": "Learned potentials made this structure. NEP89 quenched the two films, and PET-MAD relaxed them, and then, with every mass set to 25 u, melted the middle of the stack at 5000 K, held it at 3200 K for 4.5 ps, cooled it to 1400 K in 9 ps and then to 100 K, and relaxed it. r²SCAN in VASP at 420 eV (PAW, Γ point, dipole correction) then relaxed it for up to 12 steps, towards 0.12 eV/Å. Atoms tagged 0 stayed where the potentials put them, and those tagged 2 moved as one body. A threshold shift is the vacuum step of a blank, which is the same stack with a layer of HfO₂, less this stack's. The learned potential is poor for open 4f shells, so it melted Y in place of Gd, and only the DFT relaxation tells the two apart. There Gd is trivalent, with its 4f electrons held in the core, so their levels are left out of the gap. Our DFT code has no PAW file of Eu, Gd or Yb with 4f in the core, so VASP calculated these cells. The undoped ones are our DFT code's.", "check_against_measurements": "This method missed its check: for six elements, differences between mean shifts were 0.32 V off, where 0.25 was allowed and predicting no change gives 0.44. That supports a large change's direction, and not its size. The other quantities are unchecked. Measured with Gd alone, in other stacks: about −0.35 V from a cap of unknown dose, though +0.11 V without the gate's silicon overlayer (Caraveo-Frescas et al., Applied Physics Letters, 2012). No measured shift was compared for Li.", "limits": "There is no silicon channel, gate metal or fixed charge, and the layer was put at the interface by hand. The potentials have no explicit long-range electrostatics. PET-MAD's energies favour large dipoles more than r²SCAN's do, so it probably exaggerates differences between layers. The slab's free faces can set its gap. The melt's height is fixed by an assumed volume for each oxide, which the added thickness mostly repeats.", "note": "This is one small glass. Its step scatters from glass to glass by 0.6 to 1.2 V, depending on the layer, so only the mean of many is a prediction. A state's shares are of its weight inside VASP's PAW spheres, and another division would give other shares.", "zero_of_the_shifts": "The blank only adds HfO₂ to HfO₂, which should shift nothing, yet its vacuum step lies 0.26 ± 0.05 V from that of the stack with no layer, for an unknown cause. So the zero of these shifts is unsure by about that much, and those from the blank were mostly more negative than the measured ones.", "threshold_shift_of_all_cells_V": {"mean": -0.629, "standard_error": 0.085, "cells": 126, "mean_from_the_stack_with_no_layer": -0.366}, "r2SCAN": {"vacuum_step_hafnia_less_silica_eV": -1.071, "slab_gap_eV": 4.241, "highest_filled_state_shares": {"Si": 0.0, "O": 0.92, "Hf": 0.05, "Gd": 0.03, "Li": 0.0}, "lowest_empty_state_shares": {"Si": 0.0, "O": 0.15, "Hf": 0.85, "Gd": 0.01, "Li": 0.0}, "threshold_shift_V": -0.347, "largest_force_left_eV_per_angstrom": 0.136, "dopants": {"Gd": {"effective_coordination_number": 5.59, "oxygen_bond_angstrom": 2.301, "share_of_its_oxygens_on_Si": 0.57, "share_of_its_oxygens_on_Hf": 0.54}, "Li": {"effective_coordination_number": 3.21, "oxygen_bond_angstrom": 1.972, "share_of_its_oxygens_on_Si": 1.0, "share_of_its_oxygens_on_Hf": 0.33}}, "Si_O_Si_bridges": 39, "oxygens_on_one_Si": 18, "O_O_bonds": 0}, "structure_from_the_learned_potentials": {"cell_angstrom": [10.5, 10.5, 29.0], "elements": "Si O O Si Si Si Si O O Si Si O Si O O O O O O Si O O Si O O O O Si O Si O Si O O O O O O Si O O O Si O Si O Si Si O Si O Si Si O O Si O O O O O O O Si O Si O O O O O O O O O Hf Hf Hf O O O Hf O Hf O Hf O Hf Hf Hf O O O Hf O O Hf Hf O O Hf Hf O O O Hf O O Hf O O Hf O O O O O Hf Hf O O Hf O O Hf O O Hf Hf O O O O O O O O O O O Hf O O O O Gd Gd Gd O O Li Gd O Gd O O O Gd O O O Li", "tags": "000110000011010101110110011001011111011101001111100011011110010010101010121212222212222122112112112121211122111211212122112212222111211211211122111111111111111111", "positions_angstrom": [[0.76, 0.581, 6.031], [4.452, 4.374, 8.197], [8.65, 3.185, 6.92], [8.086, 3.568, 15.749], [8.92, 4.196, 10.597], [4.683, 7.5, 6.73], [5.706, 1.906, 6.123], [0.191, 9.733, 6.738], [2.17, 0.05, 5.378], [8.631, 1.666, 6.331], [8.378, 7.135, 10.72], [2.533, 5.796, 9.382], [9.533, 9.768, 7.88], [8.178, 2.282, 12.932], [4.379, 6.017, 6.117], [8.24, 5.58, 11.155], [1.183, 1.844, 6.956], [9.952, 3.863, 11.815], [6.468, 3.785, 15.841], [1.526, 6.768, 15.354], [5.341, 3.475, 5.859], [5.401, 10.08, 9.635], [5.5, 7.147, 14.744], [3.704, 10.429, 7.633], [3.813, 7.754, 8.086], [4.927, 8.434, 15.534], [7.854, 2.964, 10.469], [9.352, 4.511, 7.524], [2.787, 3.875, 6.22], [9.638, 2.996, 13.17], [4.206, 8.718, 5.74], [2.197, 2.001, 13.475], [10.2, 9.854, 9.363], [4.632, 5.717, 14.992], [3.007, 1.778, 12.051], [1.863, 5.463, 16.298], [7.197, 1.58, 5.58], [7.908, 8.278, 11.814], [3.228, 4.346, 9.284], [8.126, 2.0, 16.281], [8.646, 0.603, 7.573], [3.823, 3.966, 10.81], [1.56, 3.396, 7.167], [2.054, 3.38, 8.713], [3.048, 7.344, 9.477], [4.946, 3.533, 17.965], [0.379, 8.75, 10.365], [4.175, 2.332, 11.109], [1.775, 8.312, 9.649], [7.62, 7.162, 7.879], [9.89, 1.242, 5.338], [4.726, 0.668, 8.663], [7.822, 9.804, 12.744], [0.503, 2.088, 13.272], [8.622, 8.436, 7.876], [7.334, 1.898, 11.59], [7.242, 7.165, 9.5], [3.957, 1.704, 9.658], [5.701, 2.132, 11.68], [9.582, 4.357, 9.12], [0.354, 4.46, 6.888], [8.874, 10.087, 13.956], [4.675, 0.869, 5.404], [4.265, 4.461, 6.572], [7.84, 0.351, 11.425], [3.661, 10.243, 6.008], [0.499, 9.132, 11.9], [8.454, 5.859, 7.295], [9.895, 7.401, 10.277], [5.608, 1.663, 7.74], [5.306, 7.185, 13.097], [6.298, 7.531, 6.992], [2.384, 8.326, 19.24], [6.593, 1.598, 23.66], [6.274, 9.764, 13.104], [5.155, 1.597, 22.134], [6.195, 8.637, 18.311], [10.41, 5.093, 22.13], [6.267, 10.346, 21.847], [9.038, 5.091, 23.598], [3.741, 6.853, 21.655], [10.405, 1.597, 22.131], [10.212, 5.142, 19.981], [5.152, 8.598, 22.14], [3.739, 10.35, 21.652], [7.74, 10.346, 23.232], [8.999, 3.337, 21.647], [3.734, 6.806, 19.581], [7.743, 6.845, 23.232], [7.743, 3.342, 23.23], [2.134, 10.376, 17.781], [4.431, 1.564, 16.038], [3.781, 8.602, 23.612], [0.77, 8.715, 17.979], [8.533, 4.868, 16.679], [8.993, 6.847, 21.648], [3.502, 10.363, 19.477], [8.608, 10.487, 19.542], [1.341, 8.598, 23.659], [7.477, 10.186, 17.587], [2.49, 6.847, 23.237], [8.867, 3.368, 19.608], [6.276, 3.345, 21.839], [10.132, 1.594, 20.023], [10.21, 3.308, 18.088], [3.653, 3.299, 19.485], [1.026, 3.345, 21.839], [6.598, 5.093, 23.66], [0.911, 1.592, 18.148], [4.806, 10.138, 17.923], [10.35, 6.714, 17.9], [2.492, 3.345, 23.233], [7.571, 8.705, 19.804], [10.167, 8.508, 19.88], [1.019, 6.847, 21.846], [4.888, 8.639, 20.019], [1.017, 10.348, 21.846], [8.901, 6.855, 19.521], [2.488, 10.348, 23.236], [9.033, 8.597, 23.603], [2.221, 6.828, 13.872], [9.139, 0.168, 16.071], [3.783, 1.598, 23.608], [3.748, 3.344, 21.651], [0.947, 4.912, 18.068], [6.268, 6.848, 21.849], [1.346, 5.094, 23.659], [10.404, 8.598, 22.132], [5.159, 5.094, 22.136], [10.044, 10.436, 18.161], [7.642, 1.794, 19.27], [9.623, 8.73, 16.424], [8.989, 10.348, 21.645], [4.85, 5.074, 20.072], [4.834, 1.553, 19.901], [6.593, 8.596, 23.662], [2.347, 1.582, 19.664], [0.277, 1.164, 16.178], [1.34, 1.6, 23.661], [7.713, 5.016, 19.424], [8.849, 6.89, 16.08], [2.272, 3.207, 17.706], [3.787, 5.096, 23.604], [9.033, 1.592, 23.605], [5.013, 6.948, 18.038], [3.723, 5.737, 12.88], [6.057, 1.558, 17.49], [5.585, 8.707, 11.316], [7.091, 6.942, 15.16], [9.224, 3.756, 14.549], [0.427, 10.478, 13.206], [6.378, 5.236, 17.702], [10.448, 6.689, 14.882], [3.476, 10.083, 15.852], [2.796, 3.437, 13.988], [2.436, 5.225, 19.322], [3.936, 7.329, 10.837], [3.824, 3.659, 15.937], [2.339, 0.6, 14.24], [7.679, 7.165, 17.833], [1.832, 8.123, 16.243], [0.618, 7.646, 13.085]]}, "structure_after_r2SCAN": {"cell_angstrom": [10.5, 10.5, 29.0], "elements": "Si O O Si Si Si Si O O Si Si O Si O O O O O O Si O O Si O O O O Si O Si O Si O O O O O O Si O O O Si O Si O Si Si O Si O Si Si O O Si O O O O O O O Si O Si O O O O O O O O O Hf Hf Hf O O O Hf O Hf O Hf O Hf Hf Hf O O O Hf O O Hf Hf O O Hf Hf O O O Hf O O Hf O O Hf O O O O O Hf Hf O O Hf O O Hf O O Hf Hf O O O O O O O O O O O Hf O O O O Gd Gd Gd O O Li Gd O Gd O O O Gd O O O Li", "tags": "000110000011010101110110011001011111011101001111100011011110010010101010121212222212222122112112112121211122111211212122112212222111211211211122111111111111111111", "positions_angstrom": [[0.76, 0.581, 6.031], [4.452, 4.374, 8.197], [8.65, 3.185, 6.92], [8.157, 3.469, 15.555], [8.889, 4.167, 10.563], [4.683, 7.5, 6.73], [5.706, 1.906, 6.123], [0.191, 9.733, 6.738], [2.17, 0.05, 5.378], [8.631, 1.666, 6.331], [8.406, 7.096, 10.694], [2.513, 5.779, 9.355], [9.533, 9.768, 7.88], [8.142, 2.248, 12.834], [4.379, 6.017, 6.117], [8.25, 5.556, 11.158], [1.183, 1.844, 6.956], [9.96, 3.775, 11.71], [6.533, 3.638, 15.625], [1.572, 6.665, 15.082], [5.341, 3.475, 5.859], [5.442, 10.101, 9.594], [5.629, 7.008, 14.519], [3.704, 10.429, 7.633], [3.813, 7.754, 8.086], [5.125, 8.298, 15.351], [7.777, 2.983, 10.404], [9.352, 4.511, 7.524], [2.787, 3.875, 6.22], [9.651, 2.874, 13.032], [4.206, 8.718, 5.74], [2.127, 1.841, 13.298], [10.182, 9.853, 9.361], [4.724, 5.611, 14.746], [2.955, 1.662, 11.889], [1.908, 5.364, 16.016], [7.197, 1.58, 5.58], [7.983, 8.269, 11.754], [3.224, 4.336, 9.267], [8.211, 1.897, 16.059], [8.646, 0.603, 7.573], [3.814, 3.939, 10.782], [1.56, 3.396, 7.167], [2.054, 3.38, 8.713], [3.005, 7.331, 9.43], [4.95, 3.39, 17.67], [0.373, 8.712, 10.302], [4.146, 2.291, 11.053], [1.738, 8.298, 9.531], [7.62, 7.162, 7.879], [9.89, 1.242, 5.338], [4.726, 0.668, 8.663], [7.83, 9.791, 12.61], [0.453, 1.895, 13.062], [8.622, 8.436, 7.876], [7.289, 1.872, 11.499], [7.236, 7.138, 9.496], [3.938, 1.723, 9.586], [5.662, 2.1, 11.631], [9.582, 4.357, 9.12], [0.354, 4.46, 6.888], [8.898, 10.077, 13.79], [4.675, 0.869, 5.404], [4.265, 4.461, 6.572], [7.823, 0.34, 11.293], [3.661, 10.243, 6.008], [0.527, 9.034, 11.838], [8.454, 5.859, 7.295], [9.904, 7.349, 10.189], [5.608, 1.663, 7.74], [5.423, 7.089, 12.884], [6.298, 7.531, 6.992], [2.442, 8.222, 18.903], [6.65, 1.507, 23.29], [6.281, 9.739, 12.973], [5.212, 1.506, 21.764], [6.243, 8.538, 17.97], [10.468, 5.001, 21.76], [6.324, 10.254, 21.478], [9.095, 5.0, 23.228], [3.799, 6.761, 21.285], [10.462, 1.505, 21.762], [10.302, 5.03, 19.629], [5.21, 8.507, 21.77], [3.797, 10.259, 21.282], [7.798, 10.254, 22.862], [9.057, 3.245, 21.277], [3.778, 6.72, 19.238], [7.8, 6.753, 22.863], [7.801, 3.25, 22.86], [2.181, 10.275, 17.486], [4.46, 1.449, 15.674], [3.839, 8.511, 23.242], [0.821, 8.628, 17.675], [8.581, 4.774, 16.481], [9.05, 6.755, 21.278], [3.568, 10.269, 19.141], [8.649, 10.385, 19.214], [1.398, 8.506, 23.29], [7.546, 10.077, 17.286], [2.548, 6.755, 22.867], [8.936, 3.27, 19.26], [6.333, 3.254, 21.469], [10.203, 1.519, 19.675], [10.272, 3.203, 17.748], [3.669, 3.19, 19.162], [1.084, 3.253, 21.469], [6.656, 5.001, 23.29], [0.965, 1.497, 17.838], [4.861, 10.036, 17.595], [10.401, 6.613, 17.59], [2.549, 3.253, 22.864], [7.627, 8.611, 19.472], [10.225, 8.415, 19.54], [1.077, 6.755, 21.476], [4.949, 8.545, 19.671], [1.075, 10.256, 21.476], [8.952, 6.766, 19.19], [2.545, 10.256, 22.866], [9.091, 8.505, 23.233], [2.272, 6.757, 13.613], [9.19, 0.072, 15.848], [3.84, 1.506, 23.239], [3.806, 3.252, 21.281], [0.992, 4.808, 17.774], [6.325, 6.756, 21.479], [1.404, 5.003, 23.29], [10.462, 8.506, 21.762], [5.217, 5.003, 21.766], [10.102, 10.342, 17.863], [7.72, 1.703, 18.963], [9.683, 8.62, 16.141], [9.047, 10.256, 21.276], [4.938, 4.997, 19.698], [4.889, 1.45, 19.555], [6.651, 8.504, 23.293], [2.413, 1.474, 19.34], [0.335, 1.063, 15.896], [1.398, 1.509, 23.291], [7.811, 4.947, 19.171], [8.928, 6.767, 15.83], [2.303, 3.115, 17.429], [3.844, 5.004, 23.235], [9.091, 1.5, 23.235], [5.051, 6.87, 17.713], [3.792, 5.678, 12.62], [6.098, 1.472, 17.154], [5.631, 8.636, 11.177], [7.221, 6.763, 14.855], [9.324, 3.669, 14.397], [0.471, 10.328, 13.168], [6.386, 5.114, 17.507], [10.498, 6.581, 14.597], [3.548, 9.925, 15.563], [2.679, 3.283, 13.803], [2.508, 5.137, 18.988], [3.882, 7.322, 10.788], [3.844, 3.57, 15.651], [2.299, 0.41, 14.0], [7.728, 7.079, 17.53], [1.878, 8.014, 15.967], [0.6, 7.482, 12.89]]}, "run_times": ["melt and quench of 2 cells with the learned potential PET-MAD, 64 runs (162 atoms): 2,185 to 7,418 s each on 4 vCPUs (AMD EPYC, Intel Xeon).", "r²SCAN relaxation in VASP, 126 runs (162 atoms): 1,263 to 5,955 s each on 16 vCPUs (AMD EPYC, Intel Xeon).", "HSE06 single point in VASP, 4 runs (162 atoms): 1,555 to 2,656 s each on 16 vCPUs (AMD EPYC)."]}